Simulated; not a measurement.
{"formula": "C13H9CoN5O5", "space_group": "C2/c", "property": "magnetic ground state among collinear orders", "method": {"name": "r²SCAN+rVV10", "program": "dft", "known_error": "On insulators without a U in our tests, it told rightly whether a magnet has a net moment or is an antiferromagnet in 124 of 135, missed measured ordered moments by 0.4 μB on average, and gave an order to 9 of 22 that really have none. Its competing phases and elements may have used any of our builds. Put on one zero, their energies agreed within 0.13 meV per atom in nine of ten, but about one magnetic run in fifty ended in another state."}, "notes": ["The moments are spins alone, and a site's is that within a sphere whose radius is about 0.4 of its atom's shortest bond.", "A label such as O1 counts that element's sites, in the structure's order.", "Without a U, the gap in r²SCAN+rVV10 of a compound with moments on an open d shell can be several times too narrow."], "caution": "Some of these results are doubtful; see the notes after them.", "structure": {"cell": {"a": 12.347, "b": 13.637, "c": 7.371, "beta": 94.43}, "sites": [["Co", "4a", 0, 0, 0], ["C", "4e", 0, 0.1752, 0.25], ["C", "4e", 0, 0.2853, 0.25], ["C", "4e", 0, 0.4888, 0.25], ["C", "8f", 0.0812, 0.3355, 0.1676], ["C", "8f", 0.0839, 0.4374, 0.1768], ["C", "8f", 0.1785, 0.409, 0.5934], ["C", "8f", 0.2204, 0.1096, 0.4587], ["C", "8f", 0.2299, 0.0473, 0.9241], ["O", "4e", 0, 0.9176, 0.25], ["O", "8f", 0.0375, 0.1337, 0.1159], ["O", "8f", 0.0873, 0.2214, 0.7464], ["N", "4e", 0, 0.822, 0.25], ["N", "8f", 0.1638, 0.023, 0.4686], ["N", "8f", 0.1723, 0.4903, 0.1146], ["H", "4e", 0, 0.568, 0.25], ["H", "8f", 0.1123, 0.3602, 0.6145], ["H", "8f", 0.1417, 0.294, 0.1018], ["H", "8f", 0.1847, 0.1786, 0.4928], ["H", "8f", 0.2078, 0.1234, 0.9092]], "relaxed_in": "r²SCAN+rVV10", "starting_structure": "a measured one from the Crystallography Open Database"}, "values": {"magnetic_order": "ferromagnetic", "kind_of_order_is_decided_in_this_method": false, "net_moment_μB_per_formula_unit": 3.0, "magnetisation_T": 0.11, "site_moments_μB": {"Co": 2.55, "O1": 0.03, "O2": 0.03}, "list_of_orders": [{"order": "spins opposed in none of the Co–Co pairs at 3.69 Å and all at 9.20 Å", "energy_meV_per_magnetic_atom": 0.0}, {"order": "spins opposed in none of the Co–Co pairs at 3.69 Å and half at 9.20 Å", "energy_meV_per_magnetic_atom": 0.0}, {"order": "parallel spins", "energy_meV_per_magnetic_atom": 0}, {"order": "spins opposed in half of the Co–Co pairs at 3.69 Å and all at 9.20 Å", "energy_meV_per_magnetic_atom": 0.4}, {"order": "spins opposed in all of the Co–Co pairs at 3.69 Å and none at 9.20 Å", "energy_meV_per_magnetic_atom": 0.9}]}, "ground_state": {"method": "r²SCAN+rVV10", "program": "dft", "energy_above_hull_meV_per_atom": 321}, "notes_on_the_results": {"notes": ["By their coarse meshes of k-points, the list's energies can be several meV off.", "The lowest orders that were compared lie within 1 meV per magnetic atom of each other, so in this method the crystal would order only below about 10 K, if at all, unless other pairs of spins couple more strongly.", "The magnetic order is undecided, since the lowest states are too close to rank with confidence. One of them has opposed spins and no net moment, and the values are for another.", "This is the lowest state found from eight collinear starts. The list's distances and energies, per Co, are from rougher runs with fewer k-points, on the structure relaxed from parallel spins. With the full k-points, and relaxed only where that promised a gain, the best other state lies within 0.1 meV per Co of it. In the rougher runs, an opposed order at +0.9 meV per Co has a gap in r²SCAN+rVV10 that is 0.09 eV wider than parallel spins'. The list leaves out further states, from +0.4 up."]}}